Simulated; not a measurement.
{"formula": "HgAs2", "space_group": "P-3m1", "property": "effective masses", "method": {"name": "r²SCAN+rVV10 without spin–orbit coupling or phonons, as the bare bands' conductivity masses, averaged over each edge's carriers at 300 K", "program": "The DFT code and BoltzTraP2 26.3.1", "known_error": "In our tests against HSE06 with spin–orbit coupling, r²SCAN's mean masses were 8% off for the electrons of 12 semiconductors and 13% off for the holes of nine, which were mostly too light."}, "notes": ["A carrier's mass is the harmonic mean over directions.", "The distance to the next band is the least at one k-point, among the states within 0.1 eV of the edge.", "Spin–orbit coupling on its heavy atoms can change the masses markedly.", "The remaining notes are on the crystal's structure and ground state.", "With spin–orbit coupling a gap in r²SCAN+rVV10 is usually too narrow, so it needn't be nearer the real one than the gap without."], "caution": "The crystal's structure or ground state is in some doubt; see the notes after the results.", "values": {"electron_mass_mₑ": 0.2, "electron_masses_by_direction_mₑ": {"in the ab plane": 0.17, "along c": 0.3}, "electron_density_of_states_mass_mₑ": 0.65, "effective_density_of_conduction_states_at_300_K_per_cm3": 1.3e+19, "conduction_bottom_at": "M", "distance_to_the_next_conduction_band_eV": 1.23, "hole_mass_mₑ": 0.26, "hole_masses_by_direction_mₑ": {"in the ab plane": 2.6, "along c": 0.092}, "hole_density_of_states_mass_mₑ": 0.94, "effective_density_of_valence_states_at_300_K_per_cm3": 2.3e+19, "valence_top_at": "Γ", "distance_to_the_next_valence_band_eV": 0.89}, "structure": {"cell": {"a": 3.551, "c": 7.386}, "sites": [["Hg", "1a", 0, 0, 0], ["As", "2d", "1/3", "2/3", 0.4067]], "relaxed_in": "r²SCAN+rVV10", "starting_structure": "a calculated one from the Alexandria database"}, "ground_state": {"method": "r²SCAN+rVV10", "program": "dft", "energy_above_hull_meV_per_atom": 37, "magnetic_order": "none"}, "notes_on_the_results": {"notes": ["The remaining notes are on the crystal's structure and ground state.", "In r²SCAN+rVV10, a gap as narrow as this crystal's is often half the real one, or less."]}, "run_times": {"this_property": ["r²SCAN+rVV10 single point with band energies, 5 runs (3 atoms, 375 k-points): from 6 s (bands at 100 k-points) to 14 s (bands at 320 k-points) on 4 vCPUs (Intel Xeon), summing to 55 s.", "BoltzTraP2, band interpolation and Boltzmann transport (3 atoms, 2 bands, 600 irreducible k-points): 13 s on 4 vCPUs (AMD EPYC).", "Together these used 4.5 vCPU-minutes."]}}